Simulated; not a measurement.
{"formula": "Bi6FeNb3O18", "space_group": "P1", "property": "orbital make-up of the electronic states", "method": {"name": "r²SCAN+U (U = 2.5 eV on Fe), with Löwdin's projections of the states", "program": "our DFT code", "known_error": "In our tests on eleven compounds of Cr to Ni, VASP's U, which acts on other orbitals than our DFT code's, gave the d states 1 to 9 points more of the valence edge, in one made the lowest empty state another band's, and moved the d states' centre up by up to 0.4 eV and the anion's p down by up to 0.6 in the five where those were compared, while another choice of orbitals often changes a share by 10 to 60% of itself."}, "notes": ["Our DFT code projects the states on free atoms' orbitals, made orthogonal by Löwdin's method, and our own script averages over energy, so counts and shares are approximate.", "A shell's centre is the mean energy of the middle 80% of its filled states, over all its element's atoms, and its marks are the means around their 10% and 90% points. Its count includes its share of the bonds, so a formally empty shell has one too.", "What a shell has below the lowest energy that is counted, as in the 2s bands of N, O and F, is left out, so its count can be short.", "Energies are from the valence-band top, and states are counted down to −12 eV, or −17 for Bi 6s. A shell may have gaps between its marks, so its centre is a mean and needn't be a level. Weight in a distant band can pull a mark far out, and the centre too.", "The U lowers the filled states of the shell that it acts on and raises the empty ones, so these figures depend on its size.", "The shares of the highest filled and the lowest empty state are means over any states that are degenerate with them. Those within 0.3 eV can differ, since a flatter band nearby can outweigh that state.", "The rest of the states lies in shells that aren't named, such as most elements' outer s, or in no orbital, as between the atoms. Most metals' empty p shells aren't projected on, so their neighbours' counts and shares take in part of that weight.", "These states are calculated without spin–orbit coupling, which would split Bi 6p.", "The remaining notes are on the crystal's structure and ground state.", "In our tests on oxides, the gap in r²SCAN with a U missed measured ones by 0.5 eV on average, and was about as often too wide as too narrow.", "r²SCAN+U can choose the wrong magnetic order, or give one to a crystal that really has none."], "values": {"filled_shells": {"Bi 6s": {"electrons_per_atom": 1.8, "centre_eV": -8.02, "lower_mark_eV": -9.8, "upper_mark_eV": -0.9}, "Bi 6p": {"electrons_per_atom": 1.3, "centre_eV": -3.49, "lower_mark_eV": -5.1, "upper_mark_eV": -1.2}, "Fe 3d": {"electrons_per_atom": 5.6, "centre_eV": -5.51, "lower_mark_eV": -6.5, "upper_mark_eV": -1.6}, "Nb 4d": {"electrons_per_atom": 2.5, "centre_eV": -3.9, "lower_mark_eV": -5.4, "upper_mark_eV": -1.9}, "O 2p": {"electrons_per_atom": 4.9, "centre_eV": -2.53, "lower_mark_eV": -5.1, "upper_mark_eV": -0.7}}, "shares_within_0.3_eV_of_the_valence_band_top_percent": {"O 2p": 79, "Bi 6s": 11, "Fe 3d": 3, "Bi 6p": 3, "Nb 4d": 1, "the rest": 2}, "shares_within_0.3_eV_of_the_conduction_band_bottom_percent": {"Fe 3d": 79, "Nb 4d": 9, "O 2p": 8, "Bi 6p": 3, "the rest": 1}, "shares_of_the_highest_filled_state_percent": {"O 2p": 81, "Bi 6s": 10, "Fe 3d": 4, "Bi 6p": 2, "Nb 4d": 1, "the rest": 2}, "shares_of_the_lowest_empty_state_percent": {"Fe 3d": 81, "Nb 4d": 11, "O 2p": 5, "Bi 6p": 2, "the rest": 1}}, "structure": {"cell": {"a": 5.44, "b": 5.501, "c": 13.093, "alpha": 90.2, "beta": 101.65, "gamma": 90.24}, "sites": [["Bi", "1a", 0, 0, 0], ["Bi", "1a", 0.0399, 0.5111, 0.1948], ["Bi", "1a", 0.2661, 0.509, 0.6153], ["Bi", "1a", 0.4432, 0.4691, -0.0043], ["Bi", "1a", 0.5887, 0.99, 0.1997], ["Bi", "1a", 0.7448, 1.0124, 0.6157], ["Fe", "1a", 0.3341, 0.0652, 0.7767], ["Nb", "1a", 0.1676, 0.0591, 0.4279], ["Nb", "1a", 0.6678, 0.561, 0.4285], ["Nb", "1a", 0.8417, 0.5696, 0.7793], ["O", "1a", 0.026, 0.305, 0.7303], ["O", "1a", 0.0282, 0.0651, 0.2878], ["O", "1a", 0.0944, 0.7959, 0.7327], ["O", "1a", 0.247, 0.2742, 0.1003], ["O", "1a", 0.2697, 0.7697, 0.1008], ["O", "1a", 0.329, 0.1111, 0.5989], ["O", "1a", 0.3455, 0.0947, 0.921], ["O", "1a", 0.3699, 0.3777, 0.4253], ["O", "1a", 0.4648, 0.8795, 0.4281], ["O", "1a", 0.5278, 0.3925, 0.7676], ["O", "1a", 0.6435, 0.8851, 0.7673], ["O", "1a", 0.6665, 0.5897, 0.2877], ["O", "1a", 0.6707, 0.6074, 0.5977], ["O", "1a", 0.7505, 0.2745, 0.1006], ["O", "1a", 0.7781, 0.7738, 0.1031], ["O", "1a", 0.9064, 0.3067, 0.468], ["O", "1a", 0.968, 0.5627, 0.9194], ["O", "1a", 0.9698, 0.8057, 0.4714]], "relaxed_in": "r²SCAN+U (U = 2.5 eV on Fe)", "starting_structure": "a calculated one from the Materials Project"}, "ground_state": {"method": "r²SCAN+U", "program": "our DFT code", "energy_above_hull_meV_per_atom": 0, "magnetic_order": "antiferromagnetic"}, "run_times": {"this_property": ["Our DFT code, r²SCAN+U single point with density of states (56 atoms, 45 k-points, 300-point k-mesh for the density of states, spin-polarised): 29 min on 16 vCPUs (AMD EPYC)."]}}